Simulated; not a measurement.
{"formula": "Ba2YZrO6", "space_group": "C2/m", "property": "band gap", "method": {"name": "HSE06, without phonons or spin–orbit coupling", "program": "dft", "known_error": "In our tests HSE06 and r²SCAN disagreed on which magnets are half-metals, as on Co₂MnSi and Co₂FeSi, and we have no test of one spin's gap against measurement."}, "notes": ["HSE06 exaggerates a metal's splitting of the spins, and can make a half-metal of one that really has no such gap, or no moments.", "The calculation keeps the crystal's symmetry, so it could miss a gap that needs orbitals or charges to order, or atoms to pair.", "The remaining notes are on the crystal's structure and ground state.", "r²SCAN can give a metal moments that are too large, or that the real one lacks, and can choose the wrong order."], "caution": "The crystal's structure or ground state is in some doubt; see the notes after the results.", "values": {"band_gap_eV": 0.0, "gap_of_one_spin_eV": 5.85, "sizes_of_the_largest_moments_within_atomic_spheres_μB": {"O": 0.25}}, "structure": {"cell": {"a": 10.52, "b": 6.071, "c": 6.112, "beta": 125.37}, "sites": [["Ba", "4i", 0.2495, 0, 0.7459], ["Y", "2a", 0, 0, 0], ["Zr", "2d", 0, 0.5, 0.5], ["O", "4i", 0.2588, 0, 0.2012], ["O", "8j", 0.0307, 0.2577, 0.2898]], "relaxed_in": "r²SCAN", "starting_structure": "a calculated one from the Alexandria database"}, "ground_state": {"method": "r²SCAN", "program": "dft", "energy_above_hull_meV_per_atom": 84, "band_gap_eV": 0.0, "magnetic_order": "ferromagnetic"}, "notes_on_the_results": {"notes": ["It is a half-metal in HSE06: the majority spin has a gap of 5.85 eV, with the Fermi level about 0.2 eV above the gap's lower edge.", "In r²SCAN it is a half-metal too.", "The remaining notes are on the crystal's structure and ground state.", "The crystal's carriers and moments are those of holes in its anions' p bands. A functional without exact exchange spreads such holes too far, and so can a hybrid on the same symmetric structure. A real crystal would probably trap them, on single anions or in bonds between two, and not be a magnetic metal."]}, "run_times": {"this_property": ["HSE06 single point with band energies (10 atoms, 5×5×5 k-mesh, bands at 13 k-points, spin-polarised): 57 s on 16 vCPUs (AMD EPYC)."]}}